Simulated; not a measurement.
{"formula": "Mn3Sn2", "space_group": "Pnma", "property": "dilute substitutional solute", "of": {"solute": "Sc"}, "method": {"name": "r²SCAN supercell, relaxed in a fixed cell and corrected for its strain", "program": "dft", "known_error": "In pure non-magnetic metals, plain r²SCAN missed 22 measured heats of solution by 0.13 eV on average and up to 0.5, 32 changes of volume by 0.6 Å³ and up to 3.8, with transition metals' the worst, and 18 bindings with a vacancy by 0.07 eV and up to 0.2, and all three heats at saturation were 0.3 to 0.7 eV too high; no compound was checked; no magnet was checked in this functional."}, "notes": ["One atom of Sc took the place of one of Mn or Sn in a ferromagnetic supercell of 60 atoms that repeats every 9.4 Å, and the atoms were relaxed in the fixed cell. Each of four unlike sites was calculated.", "An element's sites are numbered in the order in which the structure lists them.", "The values leave out spin–orbit coupling.", "The remaining notes are on the crystal's structure and ground state.", "r²SCAN can give a metal moments that are too large, or that the real one lacks, and can choose the wrong order.", "r²SCAN's large moments on Mn made several metals' volumes over 5% too large in our tests."], "caution": "The crystal's structure or ground state is in some doubt; see the notes after the results.", "structure": {"cell": {"a": 7.609, "b": 5.597, "c": 8.669}, "sites": [["Mn", "4c", 0.0892, 0.25, 0.1209], ["Mn", "8d", 0.2339, 0.5074, 0.8691], ["Sn", "4c", 0.4019, 0.25, 0.6408], ["Sn", "4c", 0.4388, 0.25, 0.0954]], "relaxed_in": "r²SCAN", "starting_structure": "a calculated one from the Materials Project"}, "values": {"replaces": "Mn", "site": ["Mn", "8d", 0.2339, 0.5074, 0.8691], "heat_of_solution_from_its_element_eV": -0.69, "chemical_potential_of_the_replaced_atom_for_that_heat_from_its_element_eV": -0.1, "heat_of_solution_at_saturation_eV": 0.67, "change_of_volume_Å3_per_solute_atom": 13.1, "solute_moment_μB": -0.2}, "ground_state": {"method": "r²SCAN", "program": "dft", "energy_above_hull_meV_per_atom": 0, "magnetic_order": "ferromagnetic", "kind_of_order_is_decided_in_this_method": false}, "notes_on_the_results": {"notes": ["Its heat of solution on Mn2 is −0.69 eV, counted from hcp Sc (space group P6_3/mmc, ferromagnetic in r²SCAN, unlike the real metal; the moments lower that metal by about 40 meV per Sc atom), so dissolving it gives off heat. That is for the growth of the host that favours the solute most, with a chemical potential, counted from the element at 0 K, of −0.10 eV for Mn, in equilibrium with elemental Sn. The heat would be −0.39 eV on Mn1, −0.11 eV on Sn2 and 0.51 eV on Sn1, in the growth that favours each. So those differences needn't be site preferences. The Sc prefers the site of Mn2 to that of Sn2 by 0.67 eV where the host is grown poorest in Mn, and the site of Mn2 to that of Sn2 by 0.53 eV where it is poorest in Sn. At saturation the heat on Mn2 is 0.67 eV, with chemical potentials, counted from the elements at 0 K, of −1.31 eV for Sc and −0.05 eV for Mn, in equilibrium with solid Mn₃Sn (structure by analogy) and solid ScSn (structure by analogy). That heat depends on how stable solid Mn₃Sn and solid ScSn really are, for which only a predicted structure was used. The higher the heat at saturation, the less dissolves.", "With the Sc on Mn2, relaxing moves the nearest atoms: 5 Mn by 0.04 Å outwards on average; 6 Sn by 0.08 Å outwards on average. The Sc stays on the site, and as nearest neighbours has 5 Mn at 2.75 to 2.91 Å and 6 Sn at 2.85 to 3.09 Å. By the cell's stress and the host's bulk modulus, each atom of Sc would swell the crystal by 13.1 Å³, or 71% of a mean atom's volume. For the fixed cell's strain, 0.02 eV has been taken off its energy there. For a large misfit, larger cells changed the heats by up to 0.2 eV in our three tests, and may change them by more. The Sc has a moment of 0.24 μB, against the host's. It changes the crystal's net moment by −4.12 μB.", "On Mn1 the Sc would change the volume by +17.0 Å³, has a moment of 0.17 μB against the host's, and has 5 Sn at 2.78 to 2.88 Å and 6 Mn at 2.87 to 2.94 Å. On Sn2 it would change the volume by +4.9 Å³, has a moment of 0.39 μB against the host's, and has 8 Mn at 2.69 to 3.07 Å and 2 Sn at 3.21 Å. On Sn1 it would change the volume by +3.5 Å³, has a moment of 0.44 μB against the host's, and has 9 Mn at 2.70 to 3.03 Å.", "No site between the atoms was calculated. Each cell was relaxed again after the Sc had been pushed 0.3 Å off its place, so that no symmetry could hold it. That gained no more than 0.02 eV. A lower form may still have been missed. Zero-point motion and the entropy of vibrations are left out.", "The remaining notes are on the crystal's structure and ground state.", "Learned potentials relaxed some other structures of this formula and put them higher, and DFT didn't calculate them, so one may still be lower.", "The magnetic order is undecided, since the lowest states are too close to rank with confidence."]}, "run_times": {"this_property": ["Choice of a supercell: 3 s on 16 vCPUs (AMD EPYC).", "r²SCAN single point (20 atoms, 420 k-points, spin-polarised): 4.6 min on 16 vCPUs (AMD EPYC).", "r²SCAN single point, 14 runs (spin-polarised): from 2.0 min (60 atoms, 18 k-points) to 12 min (60 atoms, 140 k-points) on 16 vCPUs (AMD EPYC), summing to 71 min.", "r²SCAN relaxation in a fixed cell, 12 runs (60 atoms, 18 k-points, spin-polarised): from 2.6 min (4 steps) to 4.5 min (6 steps) on 16 vCPUs (AMD EPYC), summing to 40 min.", "Together these used 31 vCPU-hours.", "Its runs, timed or not, include those on the perfect crystal, but not any shared ones behind its elements' energies and its competing phases."]}}